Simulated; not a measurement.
{"formula": "Cu2Ag4Au5", "space_group": "Pbam", "property": "Bader charges", "method": {"name": "r²SCAN, with Bader's analysis of the density", "program": "our DFT code", "known_error": "In our tests on over 100 crystals, our DFT code's and VASP's mean charges of an element differed by 0.01 e in the median, and by about 0.3 e at most, in perchlorates, where our DFT code's match a calculation with all the electrons."}, "notes": ["Sites are numbered by element in the order of the structure's list, and are given only where an element's atoms differ by 0.05 e or more.", "A Bader charge is not an oxidation state: in a salt it's usually smaller, and in an alloy it also counts how the atoms share the space.", "Our own script averages the atoms' charges, and gives any maximum of the density on a bond between two like atoms of a non-metal or metalloid to those atoms.", "Electrons between the atoms, as in an electride, count as an atom's unless the density has a maximum there.", "The values leave out spin–orbit coupling."], "structure": {"cell": {"a": 7.318, "b": 17.349, "c": 2.858}, "sites": [["Cu", "4g", 0.0487, 0.3107, 0], ["Ag", "4g", 0.068, 0.8474, 0], ["Ag", "4g", 0.2055, 0.5742, 0], ["Au", "2b", 0, 0, 0.5], ["Au", "4h", 0.1439, 0.4323, 0.5], ["Au", "4h", 0.2503, 0.2172, 0.5]], "relaxed_in": "r²SCAN", "starting_structure": "a calculated one from the Alexandria database"}, "values": {"mean_charges_e": {"Cu": 0.31, "Ag": 0.21, "Au": -0.29}, "charges_of_unlike_sites_e": {"Au1": -0.22, "Au2": -0.26, "Au3": -0.36}, "mean_basin_volumes_Å3": {"Cu": 11.3, "Ag": 15.9, "Au": 19.0}}, "ground_state": {"method": "r²SCAN", "program": "our DFT code", "energy_above_hull_meV_per_atom": 22, "magnetic_order": "none"}, "run_times": {"this_property": ["Our DFT code, r²SCAN single point with Bader charges (22 atoms, 240 k-points): 51 s on 16 vCPUs (Intel Xeon)."]}}